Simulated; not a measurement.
{"formula": "BaV10O15", "space_group": "Cmce", "property": "a calculation that gave no result", "of": {"calculation": "a core-hole calculation", "settings": {"element": "V", "functional": "r2scan+u"}}, "method": {"name": "a core-hole calculation in r²SCAN+U, for the crystal as relaxed in r²SCAN+U (U = 1 eV on V)", "program": "dft"}, "notes": ["The remaining notes are on the crystal's structure and ground state.", "In our tests on oxides, the gap in r²SCAN with a U missed measured ones by 0.5 eV on average, and was about as often too wide as too narrow.", "r²SCAN+U can choose the wrong magnetic order, or give one to a crystal that really has none."], "caution": "The crystal's structure or ground state is in some doubt; see the notes after the results.", "structure": {"cell": {"a": 11.58, "b": 10.174, "c": 9.547}, "sites": [["Ba", "4a", 0, 0, 0], ["V", "8f", 0, 0.1773, 0.3687], ["V", "16g", 0.1248, 0.0861, 0.6416], ["V", "16g", 0.2442, 0.166, 0.1186], ["O", "4b", 0.5, 0, 0], ["O", "8d", 0.2601, 0, 0], ["O", "8e", 0.25, 0.3223, 0.25], ["O", "8f", 0, 0.1573, 0.7542], ["O", "16g", 0.123, 0.2381, 0.5032], ["O", "16g", 0.1258, 0.0866, 0.2578]], "relaxed_in": "r²SCAN+U (U = 1 eV on V)", "starting_structure": "a measured one from the Crystallography Open Database"}, "ground_state": {"method": "r²SCAN+U", "program": "dft", "energy_above_hull_meV_per_atom": 0, "magnetic_order": "antiferromagnetic", "kind_of_order_is_decided_in_this_method": false}, "notes_on_the_results": {"notes": ["The electrons did not reach self-consistency.", "The remaining notes are on the crystal's structure and ground state.", "The magnetic order is undecided, since the lowest states are too close to rank with confidence.", "In its magnetic order, a distortion strains the crystal by up to 0.3% and shifts atoms by up to 0.01 Å, which is averaged out in the structure that is given."]}, "run_times": {"this_calculation": ["r²SCAN+U single point (52 atoms, 16 k-points, spin-polarised): 29 s on 16 vCPUs (AMD EPYC).", "PBEsol+U DFPT permittivity and Born charges with their ground state (52 atoms, 60 k-points, 96-point k-mesh for the field's response in a reduced basis, spin-polarised): 43 min on 32 vCPUs (Intel Xeon).", "pydefect, image-charge correction: 2 s on 4 vCPUs (AMD EPYC).", "r²SCAN+U ΔSCF core-level binding energy from a ground state and a core-hole run, with its SCF unconverged (104 atoms, 8 k-points, spin-polarised): 16 min on 16 vCPUs (AMD EPYC).", "Together these used 27 vCPU-hours."]}}